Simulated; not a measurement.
{"formula": "Ni2RhIr", "space_group": "Pmm2", "property": "Bader charges", "method": {"name": "r²SCAN, with Bader's analysis of the density", "program": "our DFT code", "known_error": "In our tests on over 100 crystals, our DFT code's and VASP's mean charges of an element differed by 0.01 e in the median, and by about 0.3 e at most, in perchlorates, where our DFT code's match a calculation with all the electrons."}, "notes": ["A Bader charge is not an oxidation state: in a salt it's usually smaller, and in an alloy it also counts how the atoms share the space.", "Our own script averages the atoms' charges, and gives any maximum of the density on a bond between two like atoms of a non-metal or metalloid to those atoms.", "Electrons between the atoms, as in an electride, count as an atom's unless the density has a maximum there.", "The values leave out spin–orbit coupling.", "The remaining notes are on the crystal's structure and ground state.", "r²SCAN can give a metal moments that are too large, or that the real one lacks, and can choose the wrong order."], "structure": {"cell": {"a": 2.645, "b": 3.669, "c": 5.118}, "sites": [["Ni", "1a", 0, 0, 0], ["Ni", "1d", 0.5, 0.5, 0.2398], ["Rh", "1a", 0, 0, 0.4914], ["Ir", "1d", 0.5, 0.5, 0.7534]], "relaxed_in": "r²SCAN", "starting_structure": "a calculated one from the Alexandria database"}, "values": {"mean_charges_e": {"Ni": 0.18, "Rh": -0.08, "Ir": -0.29}, "mean_basin_volumes_Å3": {"Ni": 10.4, "Rh": 13.6, "Ir": 15.3}}, "ground_state": {"method": "r²SCAN", "program": "our DFT code", "energy_above_hull_meV_per_atom": 52, "magnetic_order": "antiferromagnetic"}, "run_times": {"this_property": ["Our DFT code, r²SCAN single point with Bader charges (8 atoms, 2,128 k-points, spin-polarised): 7.4 min on 16 vCPUs (Intel Xeon)."]}}